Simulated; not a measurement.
{"formula": "Cr3Si", "space_group": "Pm-3n", "property": "the elastic constants, and the bulk, shear and Young's moduli", "method": {"name": "small strains, starting from the crystal as relaxed in SCAN", "program": "VASP 6.6.1", "run_in": "SCAN", "as_run": ["VASP strained the relaxed crystal, in SCAN."], "in_general": "The cell is strained slightly along each independent direction, its atoms are relaxed, and the elastic constants are read from the stresses, in the ground state's own method and magnetic order. The moduli are Hill's means for a dense polycrystal at 0 K. They say how a perfect crystal gives at first, and nothing of when it yields or breaks. Our DFT code, VASP or ABINIT gives the forces and stresses, and our own scripts fit the constants to them. Outside our DFT code they also relax the atoms, and they correct VASP's stress for its cutoff."}, "notes": ["VASP strained the relaxed crystal, in SCAN."], "structure": {"cell": {"a": 4.483}, "sites": [["Cr", "6c", 0.25, 0, 0.5], ["Si", "2a", 0, 0, 0]], "relaxed_in": "SCAN", "starting_structure": "a measured one from the Crystallography Open Database"}, "values": {"bulk_modulus_in_GPa": null, "shear_modulus_in_GPa": null, "Young's_modulus_in_GPa": null}, "notes_on_the_results": {"notes": ["Stiffness: no result. A strained cell's calculation didn't finish."]}, "run_times": {"this_calculation": ["The learned potential PET-OMat, finite-difference Hessian to precondition DFT's relaxation, 2 runs (16 atoms): 10 to 11 s each on 4 vCPUs (AMD EPYC).", "VASP, SCAN relaxation in a fixed cell for the elastic constants (16 atoms, 1,053 k-points, spin-polarised, 3 steps): 4.3 h on 32 vCPUs (AMD EPYC).", "VASP, SCAN relaxation in a fixed cell for the elastic constants, unfinished (16 atoms, 1,053 k-points, spin-polarised): 5.0 h on 32 vCPUs (AMD EPYC).", "Together these used 297 vCPU-hours."]}}